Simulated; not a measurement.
{"formula": "Ra2MgNpO6", "space_group": "Fm-3m", "property": "altermagnetism and spin splitting", "method": {"name": "r²SCAN+U (U = 1 eV on Np)", "program": "dft", "known_error": "Its classing of a given order agreed with a second analysis for all 137 antiferromagnets in our tests, so it is as sure as the calculated order and structure."}, "notes": ["These values belong to the calculated collinear order, which may well not be the real one, and another order would have others.", "The values leave out spin–orbit coupling.", "The remaining notes are on the crystal's structure and ground state.", "Nearly all the compounds of Ra from which the hull is built are copies of like elements' compounds, so a missing competing phase is likelier than usual.", "The moments on neptunium are the spins alone, without the orbital moment, which opposes the spin and is usually as large or larger. The real moments on neptunium, and their order, may be quite different, or they may vanish.", "With spin–orbit coupling a gap in r²SCAN+U is usually too narrow, so it needn't be nearer the real one than the gap without.", "r²SCAN+U can choose the wrong magnetic order, or give one to a crystal that really has none."], "structure": {"cell": {"a": 8.474}, "sites": [["Ra", "8c", 0.25, 0.25, 0.25], ["Mg", "4a", 0, 0, 0], ["Np", "4b", 0.5, 0.5, 0.5], ["O", "24e", 0.2548, 0, 0]], "relaxed_in": "r²SCAN+U (U = 1 eV on Np)", "starting_structure": "a guess, made by putting other elements into another crystal's structure, with its cell estimated from like compounds, by learned potentials and a fit to DFT's volumes"}, "values": {"is_altermagnet": false, "largest_spin_moment_within_a_sphere_μB": 1.06}, "ground_state": {"method": "r²SCAN+U", "program": "dft", "energy_above_hull_meV_per_atom": 0, "magnetic_order": "antiferromagnetic"}, "notes_on_the_results": {"notes": ["In the calculated order, spins are opposed in 2/3 of the Np–Np pairs at 5.99 Å and in none at 8.47 Å. The real crystal's pattern can be another.", "It isn't an altermagnet, since a translation takes one spin's atoms to the other's, which makes the two spins' bands the same at every k-point. None of the orders that were searched is one."]}}